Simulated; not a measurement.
{"formula": "Fe3(P2O7)2", "space_group": "P2_1/c", "property": "magnetic ground state among collinear orders", "method": {"name": "r²SCAN+U (U = 2.5 eV on Fe)", "program": "dft", "known_error": "On oxides and halides with a U in our tests, it told rightly whether a magnet has a net moment or is an antiferromagnet in 158 of 184, missed measured ordered moments by 0.3 μB on average, and gave an order to 10 of 11 that really have none. Its competing phases and elements may have used any of our builds. Put on one zero, their energies agreed within 0.13 meV per atom in nine of ten, but about one magnetic run in fifty ended in another state."}, "notes": ["The moments are spins alone, and a site's is that within a sphere whose radius is about 0.4 of its atom's shortest bond.", "A label such as Fe1 counts that element's sites, in the structure's order.", "In our tests on oxides, the gap in r²SCAN with a U missed measured ones by 0.5 eV on average, and was about as often too wide as too narrow."], "caution": "Some of these results are doubtful; see the notes after them.", "values": {"magnetic_order": "antiferromagnetic", "kind_of_order_is_decided_in_this_method": true, "net_moment_μB_per_formula_unit": 0.0, "site_moments_μB": {"Fe1": [3.48, -3.48], "Fe2": [4.0, -4.0], "O1": [0.08, -0.08], "O4": [0.08, -0.08], "O6": [0.09, -0.09], "O7": [0.08, -0.08]}, "list_of_orders": [{"order": "the ground state's order (spins opposed in none of the Fe1–Fe2 pairs at 3.17 Å, all of the Fe2–Fe2 pairs at 3.36 Å, half of the Fe1–Fe2 pairs at 4.80 Å, half of the Fe2–Fe2 pairs at 5.04 Å and all at 5.06 Å)", "energy_meV_per_magnetic_atom": -10.3}, {"order": "spins opposed in none of the Fe1–Fe2 pairs at 3.17 Å, all of the Fe2–Fe2 pairs at 3.36 Å, half of the Fe1–Fe2 pairs at 4.80 Å, half of the Fe2–Fe2 pairs at 5.04 Å and none at 5.06 Å", "energy_meV_per_magnetic_atom": -7.3}, {"order": "spins opposed in none of the Fe1–Fe2 pairs at 3.17 Å, none of the Fe2–Fe2 pairs at 3.36 Å, all of the Fe1–Fe2 pairs at 4.80 Å, all of the Fe2–Fe2 pairs at 5.04 Å and all at 5.06 Å", "energy_meV_per_magnetic_atom": -7.3}, {"order": "parallel spins", "energy_meV_per_magnetic_atom": 0}, {"order": "spins opposed in all of the Fe1–Fe2 pairs at 3.17 Å, none of the Fe2–Fe2 pairs at 3.36 Å, all of the Fe1–Fe2 pairs at 4.80 Å, none of the Fe2–Fe2 pairs at 5.04 Å and all at 5.06 Å", "energy_meV_per_magnetic_atom": 4.2}]}, "structure": {"cell": {"a": 7.198, "b": 7.792, "c": 9.363, "beta": 110.41}, "sites": [["Fe", "2a", 0, 0, 0], ["Fe", "4e", 0.1961, 0.1311, 0.533], ["P", "4e", 0.1175, 0.7111, 0.8038], ["P", "4e", 0.4049, 0.0542, 0.2948], ["O", "4e", 0.0115, 0.2184, 0.8652], ["O", "4e", 0.0382, 0.5767, 0.8915], ["O", "4e", 0.1532, 0.6224, 0.3867], ["O", "4e", 0.2767, 0.1369, 0.1431], ["O", "4e", 0.3188, 0.6353, 0.7967], ["O", "4e", 0.3808, 0.1517, 0.4268], ["O", "4e", 0.381, 0.5206, 0.1871]], "relaxed_in": "r²SCAN+U (U = 2.5 eV on Fe)", "starting_structure": "a calculated one from the Materials Project"}, "ground_state": {"method": "r²SCAN+U", "program": "dft", "energy_above_hull_meV_per_atom": 22}, "notes_on_the_results": {"notes": ["By their coarse meshes of k-points, the list's energies can be several meV off.", "The crystal lies 22 meV per atom above another structure of this formula, one from the Materials Project in space group Pnma.", "Spins are parallel out to 3.17 Å, and opposed in all of the Fe2–Fe2 pairs at 3.36 Å and in half of the Fe1–Fe2 pairs at 4.80 Å. The spins form (011) layers 1.5 to 2.1 Å apart, three up and three down.", "This is the lowest state found from 21 collinear starts. The list's distances and energies, per Fe, are from rougher runs with fewer k-points, on the structure relaxed from parallel spins. With the full k-points, and relaxed only where that promised a gain, this state lies 10.3 meV per Fe below parallel spins. Relaxing this order promised next to no gain, so its structure is the one to which the parallel start relaxed. The list leaves out further states, from −6.7 up.", "The electrons with a U may settle in several states, and this is the lowest that a search found in this cell."]}}